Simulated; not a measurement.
{"formula": "Hf3CBi", "space_group": "Cmcm", "property": "orbital make-up of the electronic states", "method": {"name": "r²SCAN, with Löwdin's projections of the states", "program": "our DFT code", "known_error": "In our tests on 61 crystals, our DFT code and VASP agreed within 0.05 eV on a centre and 1 point on a share nine times in ten, but another choice of orbitals often changes a share by 10 to 60% of itself, and typically moves a centre by 0.1 eV, or by 0.3 for an early metal's d and 0.7 for a metal's p."}, "notes": ["Our DFT code projects the states on free atoms' orbitals, made orthogonal by Löwdin's method, and our own script averages over energy, so counts and shares are approximate.", "A shell's centre is the mean energy of the middle 80% of its filled states, over all its element's atoms, and its marks are the means around their 10% and 90% points. Its count includes its share of the bonds, so a formally empty shell has one too.", "Energies are from the Fermi level, and states are counted down to −17 eV. A shell may have gaps between its marks, so its centre is a mean and needn't be a level. Weight in a distant band can pull a mark far out, and the centre too.", "Densities of states are of both spins, and are converged to about 5%, except beside narrow peaks and in dips. Those at the Fermi level are averaged over about 0.1 eV, so beside a steep edge they take in its tail.", "The rest of the states lies in shells that aren't named, such as most elements' outer s, or in no orbital, as between the atoms. Most metals' empty p shells aren't projected on, so their neighbours' counts and shares take in part of that weight.", "These states are calculated without spin–orbit coupling, which would split Bi 6p and Hf 5d."], "values": {"filled_shells": {"Hf 5d": {"electrons_per_atom": 3.1, "centre_eV": -2.56, "lower_mark_eV": null, "upper_mark_eV": -0.4}, "C 2p": {"electrons_per_atom": 3.3, "centre_eV": -3.76, "lower_mark_eV": -5.5, "upper_mark_eV": -2.6}, "Bi 6s": {"electrons_per_atom": 1.5, "centre_eV": -12.14, "lower_mark_eV": -13.0, "upper_mark_eV": -9.0}, "Bi 6p": {"electrons_per_atom": 3.6, "centre_eV": -3.91, "lower_mark_eV": -5.9, "upper_mark_eV": -1.8}}, "states_at_the_fermi_level_per_eV_per_atom": 0.41, "mean_states_per_eV_per_atom_in_ranges_from_the_fermi_level": {"−1.5 to 0 eV": 0.57, "−0.3 to 0 eV": 0.49, "0 to 0.3 eV": 0.38, "0 to 1.5 eV": 0.49}, "shares_at_the_fermi_level_percent": {"Hf 5d": 80, "Bi 6p": 9, "C 2p": 3, "Bi 6s": 1, "the rest": 7}, "states_at_the_fermi_level_per_eV_per_atom_of_its_element": {"Hf 5d": 0.54, "C 2p": 0.06, "Bi 6s": 0.014, "Bi 6p": 0.18}}, "structure": {"cell": {"a": 3.5, "b": 12.155, "c": 8.844}, "sites": [["Hf", "4c", 0, 0.0435, 0.25], ["Hf", "8f", 0, 0.3826, 0.0505], ["C", "4a", 0, 0, 0], ["Bi", "4c", 0, 0.7428, 0.25]], "relaxed_in": "r²SCAN", "starting_structure": "a calculated one, made by putting other elements into a structure from the Materials Project or the Crystallography Open Database and relaxing it with the learned potential PET-OMat"}, "ground_state": {"method": "r²SCAN", "program": "our DFT code", "energy_above_hull_meV_per_atom": 0, "magnetic_order": "none"}, "notes_on_the_results": {"notes": ["Part of Hf 5d lies far down, among the s bands, which pull its lower mark down to −7.7 eV, so that isn't given as a value.", "Within 1.5 eV of the Fermi level the density of states, per eV and atom and averaged over about 0.1 eV, is highest (0.84) at −1.45 eV. It stays above half of that from −1.73 to −0.03 eV, which reaches beyond those 1.5 eV. Within 1.5 eV of the Fermi level it is lowest (0.37) at +0.40 eV."]}, "run_times": {"this_property": ["Our DFT code, r²SCAN single point with density of states (10 atoms, 484 k-points, 3,200-point k-mesh for the density of states): 62 s on 16 vCPUs (AMD EPYC)."]}}